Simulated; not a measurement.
{"formula": "CuCoS4", "space_group": "P2/m", "property": "orbital make-up of the electronic states", "method": {"name": "r²SCAN, with Löwdin's projections of the states", "program": "our DFT code", "known_error": "In our tests on 61 crystals, our DFT code and VASP agreed within 0.05 eV on a centre and 1 point on a share nine times in ten, but another choice of orbitals often changes a share by 10 to 60% of itself, and typically moves a centre by 0.1 eV, or by 0.3 for an early metal's d and 0.7 for a metal's p."}, "notes": ["Our DFT code projects the states on free atoms' orbitals, made orthogonal by Löwdin's method, and our own script averages over energy, so counts and shares are approximate.", "A shell's centre is the mean energy of the middle 80% of its filled states, over all its element's atoms, and its marks are the means around their 10% and 90% points. Its count includes its share of the bonds, so a formally empty shell has one too.", "Energies are from the Fermi level, and states are counted down to −12 eV, or −17 for S 3p. A shell may have gaps between its marks, so its centre is a mean and needn't be a level. Weight in a distant band can pull a mark far out, and the centre too.", "Densities of states are of both spins, and are converged to about 5%, except beside narrow peaks and in dips. Those at the Fermi level are averaged over about 0.1 eV, so beside a steep edge they take in its tail.", "The rest of the states lies in shells that aren't named, such as most elements' outer s, or in no orbital, as between the atoms. Most metals' empty p shells aren't projected on, so their neighbours' counts and shares take in part of that weight.", "The remaining notes are on the crystal's structure and ground state.", "Without a U, r²SCAN can turn an insulating sulfide or selenide with moments into a metal, as r²SCAN did GaV₄S₈ in our tests, though most such metals had no gap in HSE06 either.", "r²SCAN can give a metal moments that are too large, or that the real one lacks, and can choose the wrong order."], "caution": "The crystal's structure or ground state is in some doubt; see the notes after the results.", "structure": {"cell": {"a": 4.635, "b": 3.55, "c": 5.627, "beta": 90.07}, "sites": [["Cu", "1a", 0, 0, 0], ["Co", "1h", 0.5, 0.5, 0.5], ["S", "2m", 0.1871, 0, 0.6009], ["S", "2n", 0.3312, 0.5, 0.1179]], "relaxed_in": "r²SCAN", "starting_structure": "a calculated one from the Open Quantum Materials Database"}, "values": {"filled_shells": {"Cu 3d": {"electrons_per_atom": 9.6, "centre_eV": -2.78, "lower_mark_eV": -4.5, "upper_mark_eV": -1.3}, "Co 3d": {"electrons_per_atom": 7.7, "centre_eV": -2.06, "lower_mark_eV": -4.6, "upper_mark_eV": -0.8}, "S 3p": {"electrons_per_atom": 4.4, "centre_eV": -4.81, "lower_mark_eV": -8.3, "upper_mark_eV": -1.4}}, "states_at_the_fermi_level_per_eV_per_atom": 0.4, "mean_states_per_eV_per_atom_in_ranges_from_the_fermi_level": {"−1.5 to 0 eV": 0.65, "−0.3 to 0 eV": 0.46, "0 to 0.3 eV": 0.4, "0 to 1.5 eV": 0.25}, "shares_at_the_fermi_level_percent": {"S 3p": 51, "Co 3d": 28, "Cu 3d": 16, "the rest": 5}, "states_at_the_fermi_level_per_eV_per_atom_of_its_element": {"Cu 3d": 0.37, "Co 3d": 0.67, "S 3p": 0.3}}, "ground_state": {"method": "r²SCAN", "program": "our DFT code", "energy_above_hull_meV_per_atom": 44, "magnetic_order": "ferromagnetic"}, "notes_on_the_results": {"notes": ["Within 1.5 eV of the Fermi level the density of states, per eV and atom and averaged over about 0.1 eV, is highest (1.11) at −1.05 eV. Within 1.5 eV of the Fermi level it is lowest (0.12) at +1.15 eV.", "The remaining notes are on the crystal's structure and ground state.", "Another structure of this formula, one from the Materials Project in space group P2_1/c, lies 8 meV per atom below the crystal."]}, "run_times": {"this_property": ["Our DFT code, r²SCAN single point with density of states (6 atoms, 560 k-points, 3,192-point k-mesh for the density of states, spin-polarised): 72 s on 16 vCPUs (Intel Xeon)."]}}